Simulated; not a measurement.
{"formula": "BaAu2GeTe2S2", "space_group": "C2", "property": "refractive index and optical absorption", "method": {"name": "r²SCAN+rVV10 by independent particles, moved to HSE06's gap, without excitons, local fields, phonons or spin–orbit coupling", "program": "dft", "known_error": "In our tests on 54 crystals with direct gaps over 1.2 eV, it missed the refractive index measured below the gap by 3% on average, while Abbe numbers were about a quarter too high, and absorption near the edge was often only half the measured."}, "notes": ["If p, d or f levels of Au and Te form a band edge, spin–orbit coupling mixes them, which can brighten a weak or forbidden transition, though not one that parity forbids, and can shrink the spread between polarisations.", "The onsets share the error of HSE06's gap. In our tests on 150 semiconductors to which it gave 1 to 4 eV, HSE06 missed the measured gap by 0.3 eV on average, and was up to about 1 eV too narrow in ionic ones.", "Coordinates of k are in the reciprocal axes of the conventional cell.", "The remaining notes are on the crystal's structure and ground state.", "Without spin–orbit coupling, a narrow gap in r²SCAN+rVV10 of a compound of Sb, Te, Hg or Tl can be too wide as well as too narrow."], "values": {"refractive_index_at_long_wavelengths": 2.85, "electronic_permittivity": 8.13, "refractive_index_at_589_nm": 3.33, "refractive_index_at_589_nm_by_polarisation": {"along b": 3.14, "at 62° from c": 3.29, "at 24° from a": 3.56}, "birefringence_at_long_wavelengths": 0.285, "birefringence_at_589_nm": 0.423, "abbe_number": null, "onset_of_direct_absorption_at_1_per_μm_eV": 1.51, "onset_above_band_gap_eV": 0.22, "onset_of_direct_absorption_at_10_per_μm_eV": 2.18, "direct_absorption_at_589_nm_per_μm": 9.1, "efficiency_of_an_ideal_solar_cell_0.5_μm_thick_by_direct_absorption_percent": 26.4}, "structure": {"cell": {"a": 10.332, "b": 8.424, "c": 6.775, "beta": 127.82}, "sites": [["Ba", "2a", 0, 0, 0], ["Au", "2b", 0, 0.3296, 0.5], ["Au", "2b", 0, 0.6792, 0.5], ["Ge", "2a", 0, 0.4719, 0], ["Te", "4c", 0.1936, 0.6567, 0.3802], ["S", "4c", 0.1536, 0.3227, 0.9394]], "relaxed_in": "r²SCAN+rVV10", "starting_structure": "a calculated one from the Open Quantum Materials Database"}, "ground_state": {"method": "r²SCAN+rVV10", "program": "dft", "energy_above_hull_meV_per_atom": 119, "magnetic_order": "none"}, "notes_on_the_results": {"notes": ["Every transition is moved up by 0.38 eV, which makes the least direct gap 1.29 eV, as in HSE06. That is also its band gap.", "The transition across r²SCAN+rVV10's least direct gap, at the zone-boundary point k = (0, 1, 0), is weak: its Kane energy 2|p|²/m is 0.06 eV, as a mean over polarisations. The first transition at that point whose mean Kane energy is 1 eV or more lies 1.66 eV higher.", "Some polarisation reaches 1 per μm at 1.38 eV, and at 1.82 eV all of them do, a spread of 0.45 eV. The first polarisation lies along b and the last at 5° from c, 90° apart.", "Up to 8 eV, the mean ε₂, smoothed by 0.1 eV, has peaks of 3.9 at 2.5 eV, 9.0 at 4.3 eV and 9.5 at 5.7 eV.", "Light of 589 nm lies above the direct gap, so the index there is the real part of a complex one, which we haven't tested and which can change fast with the wavelength. The mean index doesn't rise from 656 nm to 486, where it is 3.33 and 3.14, so it has no Abbe number.", "Sunlight (AM1.5G) offers 36.1 mA/cm² above the band gap of 1.29 eV, of which a film 500 nm thick on a mirror, with no reflection at its front, absorbs 29.0. With only the radiative loss of a perfect absorber with that gap, a film's efficiency would be 26.4%."]}, "run_times": {"this_property": ["HSE06 single point with band energies (8 atoms, 4×4×4 k-mesh, bands at 2 k-points): 29 s on 16 vCPUs (AMD EPYC).", "r²SCAN+rVV10 single point with independent-particle optics (8 atoms, 150 k-points, 100 bands, k·p interpolation between the k-points): 88 s on 4 vCPUs (AMD EPYC).", "r²SCAN+rVV10 single point with independent-particle optics (8 atoms, 150 k-points, 1 k-point for the optics, 19 empty bands): 53 s on 4 vCPUs (AMD EPYC).", "Together these used 17 vCPU-minutes."]}}